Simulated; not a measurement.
{"formula": "MnV3O9", "space_group": "C2/c", "property": "Bader charges", "method": {"name": "r²SCAN+U (U = 1.7 eV on Mn and 1 eV on V), with Bader's analysis of the density", "program": "our DFT code", "known_error": "In our tests on over 100 crystals, our DFT code's and VASP's mean charges of an element differed by 0.01 e in the median, and by about 0.3 e at most, in perchlorates, where our DFT code's match a calculation with all the electrons."}, "notes": ["Sites are numbered by element in the order of the structure's list, and are given only where an element's atoms differ by 0.05 e or more.", "A Bader charge is not an oxidation state: in a salt it's usually smaller, and in an alloy it also counts how the atoms share the space.", "Our own script averages the atoms' charges, and gives any maximum of the density on a bond between two like atoms of a non-metal or metalloid to those atoms.", "The remaining notes are on the crystal's structure and ground state.", "In our tests on oxides, the gap in r²SCAN with a U missed measured ones by 0.5 eV on average, and was about as often too wide as too narrow.", "r²SCAN+U can choose the wrong magnetic order, or give one to a crystal that really has none."], "values": {"mean_charges_e": {"Mn": 1.96, "V": 2.32, "O": -0.99}, "charges_of_unlike_sites_e": {"O1": -1.05, "O2": -1.04, "O3": -0.98, "O4": -1.0, "O5": -0.92}, "mean_basin_volumes_Å3": {"Mn": 7.8, "V": 7.7, "O": 17.3}}, "structure": {"cell": {"a": 14.047, "b": 6.94, "c": 10.158, "beta": 127.87}, "sites": [["Mn", "4c", 0.25, 0.25, 0], ["V", "4e", 0, 0.4785, 0.25], ["V", "8f", 0.1234, 0.0982, 0.1901], ["O", "4a", 0, 0, 0], ["O", "8f", 0.0742, 0.3299, 0.2011], ["O", "8f", 0.103, 0.3851, 0.9133], ["O", "8f", 0.1595, 0.0418, 0.8504], ["O", "8f", 0.237, 0.1235, 0.1865]], "relaxed_in": "r²SCAN+U (U = 1.7 eV on Mn and 1 eV on V)", "starting_structure": "a calculated one from the Alexandria database"}, "ground_state": {"method": "r²SCAN+U", "program": "our DFT code", "energy_above_hull_meV_per_atom": 10, "magnetic_order": "antiferromagnetic"}, "notes_on_the_results": {"notes": ["The basins leave out 5% of the cell, where the density is under 0.001 electrons per bohr³."]}, "run_times": {"this_property": ["Our DFT code, r²SCAN+U single point with Bader charges (52 atoms, 54 k-points, spin-polarised): 2.2 min on 16 vCPUs (AMD EPYC)."]}}